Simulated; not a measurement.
{"material": "amorphous SiO₂/largely crystalline HfO₂ with an oxide layer of 75% P and 25% Nd", "family": "dipole layers between amorphous silica and largely crystalline hafnia", "design": {"dopant": "P", "codopant": "Nd", "share": 25}, "added_cations_1e14_per_cm2": {"Nd": 1.81, "P": 5.44}, "method": "Learned potentials made this structure. NEP89 quenched the two films, and PET-MAD relaxed them, and then, with every mass set to 25 u, melted the middle of the stack at 5000 K, held it at 3200 K for 4.5 ps, cooled it to 1400 K in 9 ps and then to 100 K, and relaxed it. r²SCAN in our DFT code at 500 eV (PAW, Γ point, dipole correction) then relaxed it for up to 12 steps, towards 0.12 eV/Å. Atoms tagged 0 stayed where the potentials put them, and those tagged 2 moved as one body. The undoped stacks' and crystalline oxides' values were calculated beforehand in our DFT code, with the same PAW files. A threshold shift is the vacuum step of a blank, which is the same stack with a layer of HfO₂, less this stack's. The learned potential is poor for open 4f shells, so it melted La in place of Nd, and only the DFT relaxation tells the two apart. There Nd is trivalent, with its 4f electrons held in the core, so their levels are left out of the gap. In trials with P alone, no chain of bonds joined the silica to the hafnia in 3 of 16 cells. The shift of such a cell is that of two separate faces with the oxide between them, and not of a bonded gate stack.", "check_against_measurements": "This method missed its check: for six elements, differences between mean shifts were 0.32 V off, where 0.25 was allowed and predicting no change gives 0.44. That supports a large change's direction, and not its size. The other quantities are unchecked. No measured shift was compared for Nd. No measured shift was compared for P.", "limits": "There is no silicon channel, gate metal or fixed charge, and the layer was put at the interface by hand. The potentials have no explicit long-range electrostatics. PET-MAD's energies favour large dipoles more than r²SCAN's do, so it probably exaggerates differences between layers. The slab's free faces can set its gap. The melt's height is fixed by an assumed volume for each oxide, which the added thickness mostly repeats.", "note": "This is one small glass. Its step scatters from glass to glass by 0.6 to 1.2 V, depending on the layer, so only the mean of many is a prediction. A state's shares are as our DFT code divides it among the atoms, and another division would give other shares.", "caution": "Some of these results are doubtful; see the notes after them.", "zero_of_the_shifts": "The blank only adds HfO₂ to HfO₂, which should shift nothing, yet its vacuum step lies 0.26 ± 0.05 V from that of the stack with no layer, for an unknown cause. So the zero of these shifts is unsure by about that much, and those from the blank were mostly more negative than the measured ones.", "threshold_shift_of_all_cells_V": {"mean": -0.706, "standard_error": 0.099, "cells": 126, "mean_from_the_stack_with_no_layer": -0.432}, "r2SCAN": {"vacuum_step_hafnia_less_silica_eV": -0.836, "slab_gap_eV": 3.837, "highest_filled_state_shares": {"Si": 0.0, "O": 0.94, "Hf": 0.05, "P": 0.01, "Nd": 0.0}, "lowest_empty_state_shares": {"Si": 0.0, "O": 0.41, "Hf": 0.59, "P": 0.0, "Nd": 0.0}, "threshold_shift_V": -0.997, "largest_force_left_eV_per_angstrom": 0.322, "dopants": {"Nd": {"effective_coordination_number": 5.4, "oxygen_bond_angstrom": 2.361, "share_of_its_oxygens_on_Si": 0.09, "share_of_its_oxygens_on_Hf": 0.45}, "P": {"effective_coordination_number": 3.92, "oxygen_bond_angstrom": 1.539, "share_of_its_oxygens_on_Si": 0.22, "share_of_its_oxygens_on_Hf": 0.52}}, "Si_O_Si_bridges": 45, "oxygens_on_one_Si": 6, "O_O_bonds": 0}, "structure_from_the_learned_potentials": {"cell_angstrom": [10.5, 10.5, 30.0], "elements": "Si O O O O Si O Si O O O O O O O O Si O O O O Si Si O Si Si Si Si O O O O O O O O O Si O O O Si Si O O O Si O Si Si Si Si O O Si O O O O O O O Si Si O O Si Si O Si O O Hf O O O Hf O O Hf O Hf Hf Hf O O O Hf Hf Hf O O O O O O O O O O O Hf O Hf Hf O O O Hf Hf O Hf O Hf O O O O O Hf Hf O O O O O Hf O O O O Hf Hf O Hf O O O O O O O Hf Hf O P P O O O O O O O O P O O O O Nd O P Nd O P P O O O", "tags": "11111001100110100000000001110111011111111100100110011011011010110000000121211111112121121212121212212222112111111121222221222111221221112222122211111111111111111111111111", "positions_angstrom": [[1.396, 9.742, 11.44], [6.013, 3.718, 10.992], [7.846, 10.229, 12.405], [1.984, 8.203, 11.66], [4.017, 0.398, 10.141], [8.188, 0.898, 6.74], [1.486, 5.811, 5.091], [3.383, 1.441, 11.257], [10.383, 6.436, 11.832], [5.612, 6.841, 7.087], [10.018, 4.666, 8.35], [8.382, 3.405, 9.954], [9.104, 5.37, 14.012], [2.063, 1.444, 7.711], [8.75, 8.993, 10.283], [3.98, 1.221, 5.762], [5.26, 0.381, 6.333], [0.76, 6.857, 7.406], [5.217, 0.581, 7.933], [10.128, 4.132, 5.844], [8.543, 2.496, 7.066], [6.962, 6.324, 7.886], [1.515, 7.2, 6.0], [6.756, 0.891, 5.928], [4.861, 9.972, 9.042], [1.35, 6.86, 12.367], [9.752, 2.666, 10.456], [8.28, 1.224, 12.806], [9.312, 0.175, 5.766], [2.727, 2.94, 10.828], [7.964, 5.401, 11.624], [2.181, 5.454, 12.119], [3.102, 7.544, 6.214], [10.424, 9.607, 12.138], [4.573, 1.872, 12.262], [2.288, 0.488, 12.08], [6.238, 9.418, 9.69], [9.706, 4.26, 15.065], [1.379, 10.182, 9.88], [10.426, 1.749, 9.275], [6.707, 5.492, 9.268], [5.728, 2.992, 12.403], [1.259, 4.335, 5.804], [4.125, 8.691, 8.348], [1.719, 5.372, 9.655], [7.865, 5.227, 7.02], [2.407, 1.551, 6.08], [6.867, 7.635, 20.092], [8.965, 6.199, 12.602], [0.943, 5.465, 8.227], [9.067, 4.085, 7.099], [7.716, 9.155, 9.052], [7.064, 2.25, 12.914], [0.387, 9.993, 7.63], [8.881, 9.095, 11.893], [8.585, 3.121, 15.57], [1.448, 0.438, 5.385], [9.352, 1.734, 11.72], [4.789, 5.224, 15.689], [7.754, 7.709, 8.319], [0.299, 3.726, 11.078], [8.077, 10.421, 8.085], [7.295, 4.531, 10.432], [1.796, 4.332, 10.934], [0.643, 8.482, 5.447], [5.111, 9.277, 6.008], [0.287, 9.986, 6.007], [4.492, 8.036, 6.892], [2.027, 2.975, 5.347], [0.948, 0.635, 8.631], [1.867, 4.512, 7.307], [0.475, 3.466, 14.588], [8.549, 9.751, 23.371], [8.937, 0.57, 18.997], [4.668, 9.744, 24.857], [8.69, 2.792, 21.102], [9.931, 1.307, 20.635], [5.464, 2.772, 15.404], [6.119, 9.781, 20.983], [2.619, 9.715, 19.487], [3.498, 2.675, 21.242], [4.906, 7.948, 20.812], [0.714, 0.99, 24.468], [2.424, 2.635, 19.23], [7.434, 1.002, 23.088], [1.034, 6.589, 21.144], [6.256, 3.284, 18.124], [5.966, 0.997, 24.481], [4.643, 4.432, 20.812], [3.306, 6.235, 23.377], [9.003, 9.759, 21.204], [1.86, 9.737, 24.895], [6.439, 5.137, 20.647], [4.669, 6.239, 24.858], [3.232, 3.592, 14.593], [1.861, 6.234, 24.895], [0.804, 2.961, 20.552], [7.114, 6.251, 24.909], [1.864, 2.736, 24.894], [3.881, 6.273, 21.311], [4.719, 4.494, 22.893], [0.717, 7.988, 24.472], [4.715, 0.992, 22.896], [0.716, 4.487, 24.471], [5.451, 1.789, 17.205], [3.534, 9.661, 21.293], [4.672, 2.746, 24.85], [9.016, 6.132, 21.149], [7.413, 9.646, 19.359], [9.983, 7.897, 20.714], [2.225, 9.861, 17.354], [5.063, 1.009, 20.777], [3.777, 8.182, 19.197], [0.161, 4.926, 20.952], [9.962, 1.002, 22.884], [3.614, 0.973, 19.38], [9.966, 7.996, 22.888], [4.719, 7.987, 22.899], [9.919, 9.751, 24.842], [5.965, 4.497, 24.483], [8.552, 6.25, 23.376], [6.066, 0.528, 18.756], [7.437, 7.999, 23.091], [7.114, 2.748, 24.903], [7.111, 9.748, 24.9], [9.235, 3.516, 18.491], [10.358, 9.897, 17.97], [5.416, 6.31, 18.612], [2.188, 0.987, 23.08], [9.92, 6.245, 24.85], [6.027, 2.688, 20.661], [8.55, 2.751, 23.372], [3.305, 9.738, 23.378], [3.281, 4.433, 19.29], [7.438, 3.865, 19.573], [0.898, 8.78, 19.529], [9.963, 4.499, 22.887], [2.192, 7.986, 23.087], [7.436, 4.504, 23.092], [2.188, 4.487, 23.082], [0.976, 0.776, 19.219], [9.922, 2.747, 24.844], [5.967, 7.994, 24.486], [3.304, 2.739, 23.373], [3.483, 2.461, 17.383], [4.688, 3.973, 14.856], [1.174, 8.012, 15.347], [0.016, 8.778, 15.961], [0.996, 7.356, 13.93], [1.078, 3.395, 17.617], [9.948, 1.069, 16.496], [1.69, 6.943, 16.254], [9.162, 8.547, 18.831], [7.841, 5.824, 18.491], [5.344, 4.202, 13.427], [3.319, 9.492, 16.255], [4.129, 8.291, 16.557], [7.399, 1.066, 16.335], [8.959, 1.061, 14.282], [9.976, 5.012, 16.531], [3.499, 6.091, 17.472], [2.313, 9.134, 15.019], [8.686, 1.562, 15.748], [1.961, 2.067, 15.634], [6.885, 8.221, 17.811], [10.363, 4.33, 17.881], [6.814, 6.922, 18.636], [0.316, 5.391, 18.881], [4.044, 0.271, 15.906], [8.472, 7.753, 12.73]]}, "structure_after_r2SCAN": {"cell_angstrom": [10.5, 10.5, 30.0], "elements": "Si O O O O Si O Si O O O O O O O O Si O O O O Si Si O Si Si Si Si O O O O O O O O O Si O O O Si Si O O O Si O Si Si Si Si O O Si O O O O O O O Si Si O O Si Si O Si O O Hf O O O Hf O O Hf O Hf Hf Hf O O O Hf Hf Hf O O O O O O O O O O O Hf O Hf Hf O O O Hf Hf O Hf O Hf O O O O O Hf Hf O O O O O Hf O O O O Hf Hf O Hf O O O O O O O Hf Hf O P P O O O O O O O O P O O O O Nd O P Nd O P P O O O", "tags": "11111001100110100000000001110111011111111100100110011011011010110000000121211111112121121212121212212222112111111121222221222111221221112222122211111111111111111111111111", "positions_angstrom": [[1.432, 9.73, 11.438], [6.038, 3.63, 10.871], [7.864, 10.173, 12.36], [2.044, 8.197, 11.616], [4.05, 0.401, 10.154], [8.188, 0.898, 6.74], [1.486, 5.811, 5.091], [3.387, 1.448, 11.248], [10.45, 6.492, 11.633], [5.612, 6.841, 7.087], [10.018, 4.666, 8.35], [8.374, 3.394, 9.813], [9.287, 5.347, 13.774], [2.063, 1.444, 7.711], [8.801, 9.006, 10.234], [3.98, 1.221, 5.762], [5.26, 0.381, 6.333], [0.76, 6.857, 7.406], [5.217, 0.581, 7.933], [10.128, 4.132, 5.844], [8.543, 2.496, 7.066], [6.962, 6.324, 7.886], [1.515, 7.2, 6.0], [6.756, 0.891, 5.928], [4.861, 9.972, 9.042], [1.408, 6.823, 12.26], [9.734, 2.668, 10.348], [8.304, 1.179, 12.682], [9.312, 0.175, 5.766], [2.692, 2.9, 10.756], [8.016, 5.375, 11.483], [2.208, 5.401, 12.056], [3.102, 7.544, 6.214], [10.46, 9.578, 12.119], [4.517, 1.986, 12.283], [2.314, 0.482, 12.071], [6.244, 9.417, 9.678], [10.077, 4.306, 14.738], [1.392, 10.206, 9.882], [10.419, 1.768, 9.175], [6.654, 5.482, 9.231], [5.782, 2.998, 12.33], [1.259, 4.335, 5.804], [4.125, 8.691, 8.348], [1.736, 5.36, 9.629], [7.865, 5.227, 7.02], [2.407, 1.551, 6.08], [7.621, 7.842, 19.903], [9.047, 6.189, 12.413], [0.943, 5.465, 8.227], [9.067, 4.085, 7.099], [7.724, 9.156, 9.047], [7.064, 2.163, 12.819], [0.387, 9.993, 7.63], [8.924, 9.069, 11.846], [8.997, 3.189, 15.321], [1.448, 0.438, 5.385], [9.31, 1.674, 11.537], [5.455, 5.556, 15.504], [7.754, 7.709, 8.319], [0.271, 3.719, 11.002], [8.077, 10.421, 8.085], [7.293, 4.496, 10.341], [1.784, 4.296, 10.888], [0.643, 8.482, 5.447], [5.111, 9.277, 6.008], [0.287, 9.986, 6.007], [4.492, 8.036, 6.892], [2.027, 2.975, 5.347], [0.948, 0.635, 8.631], [1.867, 4.512, 7.307], [0.81, 3.533, 14.153], [9.241, 9.984, 22.967], [9.65, 0.751, 18.666], [5.36, 9.977, 24.453], [9.4, 3.024, 20.735], [10.649, 1.542, 20.254], [5.916, 3.055, 15.322], [6.722, 9.954, 20.656], [3.279, 10.052, 19.037], [4.17, 2.926, 20.773], [5.518, 8.159, 20.36], [1.406, 1.222, 24.064], [3.06, 2.893, 18.83], [8.126, 1.235, 22.684], [1.735, 6.835, 20.658], [6.511, 3.651, 18.092], [6.657, 1.23, 24.078], [5.302, 4.707, 20.349], [3.998, 6.468, 22.973], [9.626, 9.986, 20.83], [2.551, 9.97, 24.491], [7.145, 5.358, 20.41], [5.36, 6.471, 24.455], [3.639, 4.051, 14.661], [2.552, 6.467, 24.492], [1.46, 3.204, 20.182], [7.805, 6.483, 24.505], [2.555, 2.968, 24.491], [4.503, 6.5, 20.922], [5.41, 4.727, 22.49], [1.408, 8.22, 24.068], [5.406, 1.225, 22.492], [1.407, 4.72, 24.067], [5.945, 2.091, 17.14], [4.146, 9.93, 20.844], [5.363, 2.979, 24.446], [9.71, 6.338, 20.766], [8.11, 9.867, 19.125], [10.658, 8.111, 20.336], [2.607, 10.092, 16.859], [5.766, 1.249, 20.42], [4.341, 8.468, 18.71], [0.864, 5.158, 20.566], [10.653, 1.234, 22.48], [4.441, 1.246, 18.854], [10.657, 8.229, 22.484], [5.41, 8.22, 22.495], [10.61, 9.984, 24.438], [6.657, 4.73, 24.08], [9.243, 6.483, 22.973], [6.878, 0.885, 18.599], [8.128, 8.232, 22.687], [7.806, 2.981, 24.5], [7.803, 9.981, 24.497], [9.698, 3.616, 18.068], [10.964, 10.046, 17.607], [5.958, 6.644, 18.675], [2.879, 1.22, 22.676], [10.611, 6.478, 24.446], [6.758, 2.91, 20.527], [9.241, 2.984, 22.969], [3.996, 9.971, 22.974], [3.844, 4.74, 18.834], [8.067, 4.055, 19.362], [1.538, 9.13, 19.222], [10.655, 4.732, 22.484], [2.884, 8.218, 22.683], [8.128, 4.737, 22.689], [2.88, 4.719, 22.678], [1.71, 1.075, 18.855], [10.614, 2.98, 24.44], [6.659, 8.227, 24.082], [3.996, 2.972, 22.969], [3.934, 2.582, 16.985], [5.142, 4.265, 14.78], [1.456, 7.922, 15.174], [0.353, 8.71, 15.845], [1.068, 7.166, 13.858], [1.564, 3.542, 17.264], [10.398, 1.149, 16.132], [2.175, 6.982, 16.088], [9.79, 8.694, 18.496], [8.331, 5.997, 18.137], [5.633, 4.321, 13.268], [3.531, 9.702, 15.609], [4.537, 8.675, 15.985], [7.803, 1.24, 16.217], [9.135, 1.072, 14.069], [10.451, 5.113, 16.147], [4.183, 6.533, 17.162], [2.472, 9.019, 14.592], [9.068, 1.645, 15.519], [2.383, 2.314, 15.306], [7.386, 8.431, 17.626], [10.837, 4.455, 17.507], [7.426, 7.143, 18.476], [0.738, 5.532, 18.504], [3.964, 0.478, 14.962], [8.508, 7.707, 12.623]]}, "notes_on_the_results": {"known_limit": "Where our DFT code holds a lanthanide's 4f shell in the core, it uses pslibrary's PAW files with an added f projector. That projector was set by agreement with VASP, so a repeat in VASP isn't wholly independent. "}, "run_times": ["melt and quench of 2 cells with the learned potential PET-MAD, 64 runs (170 atoms): 2,519 to 5,143 s each on 4 vCPUs (AMD EPYC, Intel Xeon).", "r²SCAN relaxation in our DFT code, 127 runs (170 atoms): 147 to 1,183 s each on 16 vCPUs (AMD EPYC, Intel Xeon).", "HSE06 single point in our DFT code, 4 runs (170 atoms): 701 to 963 s each on 16 vCPUs (Intel Xeon).", "r²SCAN relaxation in our DFT code (170 atoms): 905 s on 16 vCPUs (Intel Xeon)."]}